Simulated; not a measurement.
{"formula": "SrRh3Si7", "space_group": "R-3c", "property": "optical response and colour of a metal", "method": {"name": "r²SCAN", "program": "dft", "known_error": "In our tests on 21 metals, its reflectance near 633 nm missed the measured one by 4 percentage points in the median, but by 19 to 28 in copper, TiN and AuAl₂, and in an earlier test by 38 in VN."}, "notes": ["The spectrum is that of independent particles, without local fields or spin–orbit coupling. The free electrons' damping isn't calculated, but taken as 0.1 eV. The transitions between bands are smeared by 0.1 eV, and their lifetimes, which would smooth peaks and dips, are left out.", "A reflectance is a flat surface's at normal incidence, and the colour is that of its mirror reflection in daylight. They and ε are means over polarisations. The film is free-standing and has that mean ε, and the sunlight is AM1.5G. The sphere is far smaller than the wavelength, and a value for a range is a mean over photon energy. The dip is the lowest clear local minimum from 390 to 750 nm, and its place is only rough.", "The lowest plasmon is taken as the first energy at which ε₁ rises through zero with an ε₂ under 2, or under 5 if that zero is sharp. The strongest peak of energy loss can lie far higher. Over 8 eV ε₁ often grazes zero, so the plasmon can be many eV wide, and another zero could have counted. Its energy hasn't been tested against measurement."], "structure": {"cell": {"a": 7.661, "c": 20.127}, "sites": [["Sr", "6b", 0, 0, 0], ["Rh", "18e", 0.3186, 0, 0.25], ["Si", "6a", 0, 0, 0.25], ["Si", "36f", 0.0114, 0.1991, 0.1381]], "relaxed_in": "r²SCAN", "starting_structure": "a guess, made by putting other elements into a known structure and scaling its cell"}, "values": {"unscreened_plasma_energy_of_free_electrons_eV": 2.49, "least_unscreened_plasma_energy_over_polarisations_eV": 2.26, "polarisation_of_plasmon_and_onset": "across c", "lowest_plasmon_eV": 17.81, "interband_onset_eV": null, "reflectance_percent": {"450 nm": 51, "550 nm": 45, "633 nm": 45, "650 nm": 46}, "permittivity_at_633_nm": {"ε1": 9.5, "ε2": 16}, "dip_in_reflectance": {"wavelength_nm": 580, "reflectance_percent": 44}, "interband_ε2": {"0.5 eV": 33, "0.75 eV": 20, "1 eV": 14, "1.25 eV": 18, "1.5 eV": 22, "2 eV": 16, "3 eV": 20, "5 eV": 15}, "colour_CIELAB": {"L*": 73, "a*": 1, "b*": -5, "C*": 5}, "sunlight_absorbed_by_an_opaque_piece_percent": 52, "daylight_through_a_10_nm_film_percent": 25, "width_of_hyperbolic_range_eV": 0.0, "absorption_of_a_small_sphere_in_water_um2_per_um3": {"400 to 700 nm": 9.2, "700 to 1350 nm": 3.8}, "mean_interband_ε2_from_800_to_2500_nm": 20}, "ground_state": {"method": "r²SCAN", "program": "dft", "energy_above_hull_meV_per_atom": 42, "magnetic_order": "none"}, "notes_on_the_results": {"notes": ["The free electrons' plasma energy is 2.49 eV (2.6 across c and 2.3 along c). The plasmon is given for light polarised across c, where the crystal conducts best. That polarisation's ε₁ first rises through zero at 0.41 eV, but with an ε₂ of 45 that is too damped to count as a plasmon. The lowest zero that is sharp, or has little loss, is the plasmon at 17.81 eV.", "Up to 8 eV, the mean ε₂ of the transitions between bands has local peaks of 22 at 1.6 eV and 22 at 2.7 eV. For light polarised across c, the ε₂ of the transitions between bands is already over 1 at 0.3 eV, the lowest energy that is looked at, so no onset is given. A clear window, in which it stays under 1 just above the plasmon, is looked for only where the plasmon lies under 5 eV.", "The absorption of a small sphere of it in water has no strong, clear peak between 0.5 and 5 eV, but rises to 36 μm² per μm³ by 5 eV. The sphere's plasmon needs ε₁ near −3.5 and a small ε₂.", "From 4.39 eV to 4.89 eV, ε₁ is negative for one polarisation and positive for another, and that is the widest of several such stretches. But to count as hyperbolic it has to be larger in size than ε₂ in both, and no such range is 0.05 eV wide. Within that stretch it comes nearest at 4.81 eV, where ε is 0.75 + 16i across c and −0.61 + 13i along c."]}, "run_times": {"this_property": ["r²SCAN single point with independent-particle optics (22 atoms, 6×6×6 k-mesh, 233 bands, k·p interpolation between the k-points): 46 s on 16 vCPUs (AMD EPYC)."]}}